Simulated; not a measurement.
{"material": "amorphous Ge₁₉Te₇₄S₇", "nominal_atomic_percent": {"Ge": 19.0, "S": 7.0, "Te": 74.0}, "how_its_cells_were_made": "A learned potential (a NEP) cooled 6 melts of about 100 atoms (starting temperature 1200 K) at 0.7 K/ps, under 0.3 GPa, and another, PET-MAD, annealed them. VASP, in r²SCAN+rVV10 without spin, then relaxed each glass's atoms and volume at 0 K. The melts were cooled under a load, which was chosen to bring six trial glasses near their measured densities. So fast a quench leaves more disorder than a real glass has, and the composition may really crystallise or unmix.", "cell": "Number 3 of 6. One cell's values scatter about the glass's.", "atoms_in_the_cell": {"Ge": 19, "S": 7, "Te": 74}, "structure": {"method": "A learned potential's quench, last relaxed in r²SCAN+rVV10 by our DFT code.", "cubic_cell_side_angstrom": 15.287, "positions_angstrom": {"Ge": [[2.43, 6.45, 4.97], [4.5, 2.58, 5.16], [10.99, 6.18, 8.37], [6.79, 1.22, 0.94], [3.66, 8.58, 9.62], [14.35, 9.19, 13.59], [4.6, 6.24, 9.84], [10.69, 11.86, 10.13], [5.81, 12.65, 1.24], [14.3, 5.57, 6.38], [1.9, 9.54, 3.33], [8.98, 13.76, 0.44], [8.63, 11.07, 2.53], [12.39, 6.81, 11.96], [12.38, 12.39, 7.14], [9.42, 6.43, 3.49], [0.93, 6.39, 11.34], [1.75, 0.35, 13.34], [7.15, 8.16, 11.86]], "S": [[0.62, 9.15, 1.52], [6.6, 6.14, 10.82], [8.49, 0.1, 1.87], [3.24, 7.79, 3.19], [7.26, 12.64, 14.84], [6.8, 12.2, 3.2], [10.2, 12.51, 1.85]], "Te": [[6.79, 3.31, 2.52], [8.84, 7.23, 7.35], [9.83, 14.31, 5.14], [1.11, 13.99, 11.34], [8.28, 9.19, 0.76], [4.54, 7.29, 14.6], [6.02, 1.34, 9.78], [4.87, 4.93, 7.59], [9.61, 10.53, 12.1], [14.84, 2.67, 2.61], [8.59, 5.05, 5.59], [12.49, 12.33, 4.53], [13.1, 12.64, 10.88], [2.9, 0.99, 6.98], [9.83, 2.68, 13.96], [10.66, 4.69, 2.0], [2.05, 3.67, 14.8], [4.65, 15.03, 1.31], [13.21, 9.19, 11.3], [2.47, 11.75, 12.26], [3.94, 11.03, 0.68], [10.97, 10.39, 8.01], [15.23, 11.65, 14.01], [8.21, 1.91, 8.11], [11.18, 8.29, 3.89], [0.28, 1.89, 6.63], [4.3, 4.45, 1.13], [10.15, 6.45, 10.8], [15.18, 4.79, 0.82], [14.02, 5.0, 11.12], [1.19, 12.45, 5.79], [4.87, 11.35, 7.08], [8.99, 13.72, 9.44], [15.06, 6.81, 4.21], [5.81, 4.91, 13.99], [2.9, 11.91, 3.21], [1.06, 7.52, 13.72], [11.31, 11.74, 13.91], [10.37, 2.75, 11.29], [2.6, 3.98, 3.83], [3.68, 0.15, 4.36], [7.2, 9.8, 9.61], [2.93, 4.72, 11.2], [5.77, 6.97, 5.97], [7.2, 7.46, 2.56], [14.64, 12.46, 8.42], [3.12, 11.42, 9.33], [11.47, 6.54, 14.37], [3.73, 8.82, 6.73], [7.57, 0.73, 5.72], [11.13, 14.76, 7.57], [11.95, 0.4, 10.86], [4.01, 1.54, 13.0], [5.12, 14.02, 9.46], [7.12, 1.61, 13.66], [0.18, 9.65, 5.31], [10.51, 14.44, 13.78], [12.68, 1.22, 1.75], [14.63, 11.21, 1.43], [12.6, 3.76, 5.55], [1.11, 8.05, 9.36], [13.76, 14.58, 15.23], [4.66, 9.02, 12.42], [14.51, 1.4, 10.39], [9.4, 2.75, 3.59], [15.18, 2.2, 12.96], [9.51, 10.24, 4.82], [13.2, 7.45, 7.78], [12.59, 8.83, 0.22], [0.87, 4.38, 7.76], [14.64, 14.09, 4.45], [11.58, 3.64, 8.09], [6.91, 12.25, 11.0], [1.19, 14.62, 0.43]]}}, "density": {"method": "The volume that VASP's r²SCAN+rVV10 gave after the learned potential's quench.", "known_error": "It was about 4% under the measured density in 32 chalcogenide glasses and films.", "g_per_cm3": 5.13}, "thermal_conductivity": {"method": "Calculated by the harmonic theory of Allen and Feldman, in r²SCAN+rVV10 without spin, by our plane-wave PAW DFT code. That relaxed the cell's atoms again at its volume, to 0.003 eV/Å, and found its force constants by perturbation theory, at 300 eV and Γ. They were interpolated to 4×4×4 wavevectors. The long-ranged forces of the Born charges are left out in this cell, where the filled and empty levels at that k-point, which may be a defect's, lie within 0.5 eV, and the levels there are smeared by 0.05 eV. A mode's diffusivity sums its couplings to the others by the heat flux, and we gave that sum's delta function a Gaussian's standard deviation of 0.28 meV, which is four spacings of the lower half of the modes. The modes have Bose–Einstein statistics, and the structure is frozen at every temperature. Anharmonicity, the long free paths of sound waves, any electrons' heat and a film's interfaces are left out.", "known_error": "It usually reads low, and it failed its check on changes. For about 35 chalcogenide glasses and films at room temperature, it gave a median of about 0.75 of the measured value, and 0.6 to 1.15 for eight in ten. Most bulk selenides read about 0.7, as did Ge₂Sb₂Te₅, the best-measured film, while one laboratory's films and two Te-rich glasses mostly read high. It followed the changes among bulk Ge–Ga–Se glasses, but among like tellurides it did worse than assuming none. Other temperatures are unchecked, and many such glasses soften or crystallise below 600 K.", "at_300_k_w_per_m_k": 0.112, "along_x_y_and_z_at_300_k_w_per_m_k": [0.106, 0.117, 0.113], "by_temperature_w_per_m_k": {"100 K": 0.107, "150 K": 0.11, "200 K": 0.111, "250 K": 0.112, "300 K": 0.112, "400 K": 0.112, "500 K": 0.112, "600 K": 0.113}, "notes_on_the_results": {"cautions": ["It had an imaginary mode of 6.0 cm⁻¹ at Γ, and was pushed along that and relaxed again."]}}, "run_times": ["r²SCAN+rVV10 relaxation, perturbation theory and Allen–Feldman sums in our DFT code (100 atoms): 6,572 s on 16 vCPUs (AMD EPYC)."]}